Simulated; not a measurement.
{"material": "amorphous SiO₂/largely crystalline HfO₂ with an oxide layer of 75% Rb and 25% Mg", "family": "dipole layers between amorphous silica and largely crystalline hafnia", "design": {"dopant": "Rb", "codopant": "Mg", "share": 25}, "added_cations_1e14_per_cm2": {"Mg": 1.81, "Rb": 5.44}, "method": "Learned potentials made this structure. NEP89 quenched the two films, and PET-MAD relaxed them, and then, with every mass set to 25 u, melted the middle of the stack at 5000 K, held it at 3200 K for 4.5 ps, cooled it to 1400 K in 9 ps and then to 100 K, and relaxed it. r²SCAN at 500 eV (PAW, Γ point, dipole correction) then relaxed it for up to 12 steps, towards 0.12 eV/Å. Atoms tagged 0 stayed where the potentials put them, and those tagged 2 moved as one body. The undoped stacks' and crystalline oxides' values were calculated beforehand in the DFT code, with the same PAW files. A threshold shift is the vacuum step of a blank, which is the same stack with a layer of HfO₂, less this stack's.", "check_against_measurements": "This method missed its check: for six elements, differences between mean shifts were 0.32 V off, where 0.25 was allowed and predicting no change gives 0.44. That supports a large change's direction, and not its size. The other quantities are unchecked. No measured shift was compared for Rb.", "limits": "There is no silicon channel, gate metal or fixed charge, and the layer was put at the interface by hand. The potentials have no explicit long-range electrostatics. PET-MAD's energies favour large dipoles more than r²SCAN's do, so it probably exaggerates differences between layers. The slab's free faces can set its gap. The melt's height is fixed by an assumed volume for each oxide, which the added thickness mostly repeats.", "note": "This is one small glass. Its step scatters from glass to glass by 0.6 to 1.2 V, depending on the layer, so only the mean of many is a prediction. A state's shares are as the DFT code divides it among the atoms, and another division would give other shares.", "zero_of_the_shifts": "The blank only adds HfO₂ to HfO₂, which should shift nothing, yet its vacuum step lies 0.26 ± 0.05 V from that of the stack with no layer, for an unknown cause. So the zero of these shifts is unsure by about that much, and those from the blank were mostly more negative than the measured ones.", "threshold_shift_of_all_cells_V": {"mean": -1.719, "standard_error": 0.12, "cells": 122, "mean_from_the_stack_with_no_layer": -1.463}, "r2SCAN": {"vacuum_step_hafnia_less_silica_eV": -1.063, "slab_gap_eV": 3.458, "highest_filled_state_shares": {"O": 0.94, "Si": 0.05, "Hf": 0.0, "Mg": 0.0, "Rb": 0.01}, "lowest_empty_state_shares": {"O": 0.54, "Si": 0.05, "Hf": 0.14, "Mg": 0.06, "Rb": 0.21}, "threshold_shift_V": -0.563, "largest_force_left_eV_per_angstrom": 0.164, "dopants": {"Mg": {"effective_coordination_number": 3.45, "oxygen_bond_angstrom": 1.945, "share_of_its_oxygens_on_Si": 0.43, "share_of_its_oxygens_on_Hf": 0.57}, "Rb": {"effective_coordination_number": 5.45, "oxygen_bond_angstrom": 2.887, "share_of_its_oxygens_on_Si": 0.64, "share_of_its_oxygens_on_Hf": 0.36}}, "Si_O_Si_bridges": 44, "oxygens_on_one_Si": 8, "O_O_bonds": 0}, "structure_from_the_learned_potentials": {"cell_angstrom": [10.5, 10.5, 29.0], "elements": "O Si O O O O O O O O O O O Si Si Si O O Si Si O O O O Si Si O Si Si O Si O Si O O O O Si O Si Si O O O Si O O O O O Si O O O O O O O Si O Si O Si O O Si Si Si Si O O O O Hf O O O Hf O O O Hf O O Hf O O Hf Hf O O Hf O O O O Hf O O O O Hf Hf O Hf O Hf Hf O Hf O O O Hf O O Hf O O Hf O O O Hf Hf O Hf O O O O Hf Hf O O Hf O O O O O Hf O O Mg O Rb Rb O O Rb Rb O Mg Rb O Rb", "tags": "1001100011101111001100100000111001101100011111010110100111100001110011001211212221112211222111111221212222212112122211212211211122122112211122211111111111111", "positions_angstrom": [[3.894, 9.825, 13.002], [8.002, 7.991, 6.061], [7.133, 3.147, 7.432], [8.057, 6.41, 9.351], [1.336, 6.585, 10.905], [8.863, 3.274, 5.524], [6.727, 7.056, 5.675], [1.797, 2.548, 8.511], [9.938, 7.768, 12.21], [5.538, 5.031, 12.956], [2.409, 9.897, 15.104], [3.029, 1.208, 6.597], [0.77, 9.51, 10.753], [4.32, 0.045, 11.602], [6.708, 3.992, 13.707], [1.349, 10.082, 16.361], [7.755, 9.486, 5.4], [6.931, 1.698, 5.176], [4.986, 4.908, 11.413], [2.346, 9.617, 13.524], [6.109, 5.636, 7.807], [7.339, 0.576, 7.536], [0.086, 4.063, 9.914], [2.779, 5.827, 8.413], [5.842, 5.8, 6.22], [6.678, 1.872, 8.303], [9.803, 2.257, 7.98], [6.895, 0.259, 5.977], [4.526, 8.743, 9.349], [1.904, 8.115, 13.123], [0.875, 7.013, 12.431], [10.271, 7.116, 8.192], [10.006, 3.238, 6.662], [0.383, 8.782, 16.488], [4.974, 3.35, 10.996], [5.298, 10.439, 5.979], [6.091, 5.662, 10.532], [6.201, 2.33, 11.287], [10.113, 4.796, 7.108], [2.876, 5.554, 6.813], [8.895, 7.682, 8.851], [6.975, 1.999, 9.902], [7.169, 3.009, 12.406], [5.1, 9.508, 10.665], [9.761, 9.183, 11.351], [5.976, 3.299, 14.91], [8.03, 8.326, 7.646], [3.569, 5.54, 11.034], [1.516, 6.285, 6.228], [3.024, 0.585, 10.795], [1.429, 0.428, 11.135], [4.183, 9.732, 8.145], [8.072, 4.797, 14.096], [0.881, 2.665, 6.012], [4.234, 6.1, 6.09], [8.94, 8.751, 10.018], [1.488, 0.324, 12.806], [3.244, 7.904, 9.817], [2.652, 6.398, 9.961], [3.01, 3.944, 6.62], [10.464, 6.344, 6.769], [6.355, 4.455, 5.405], [4.367, 0.51, 7.183], [0.63, 5.792, 13.438], [0.507, 1.571, 10.523], [6.465, 6.375, 9.149], [2.219, 2.569, 6.931], [7.271, 3.165, 5.82], [0.356, 2.69, 9.268], [5.766, 7.8, 9.011], [9.401, 7.14, 5.762], [5.075, 1.674, 8.085], [7.218, 10.055, 19.843], [9.058, 10.121, 23.397], [3.795, 2.066, 20.177], [9.085, 9.634, 18.363], [5.558, 8.657, 22.003], [9.042, 5.778, 19.649], [2.058, 0.88, 21.817], [2.059, 3.406, 22.005], [7.309, 0.914, 23.772], [7.205, 8.685, 18.28], [2.089, 7.413, 18.273], [9.015, 7.118, 18.145], [7.307, 7.539, 22.293], [3.807, 6.165, 23.764], [5.388, 9.797, 18.11], [3.871, 3.381, 18.612], [2.059, 10.122, 23.398], [3.809, 8.973, 23.824], [9.056, 0.875, 21.814], [5.497, 0.634, 19.692], [7.324, 2.047, 20.178], [7.291, 4.715, 19.975], [8.602, 1.66, 17.935], [7.281, 7.265, 20.097], [7.273, 3.225, 18.541], [3.809, 0.915, 23.768], [2.059, 8.656, 22.006], [3.683, 10.042, 19.96], [5.559, 6.132, 21.812], [2.098, 5.913, 19.658], [3.808, 2.29, 22.297], [9.058, 3.4, 22.008], [5.558, 4.874, 23.393], [7.305, 3.725, 23.823], [3.807, 7.541, 22.295], [0.506, 3.519, 17.892], [7.307, 8.973, 23.82], [3.792, 8.591, 18.588], [2.152, 2.189, 18.144], [0.31, 3.722, 23.823], [5.593, 4.522, 18.103], [5.559, 10.124, 23.397], [9.06, 8.652, 22.005], [0.306, 6.163, 23.773], [9.069, 0.673, 19.69], [3.851, 7.309, 20.171], [9.062, 6.124, 21.812], [1.991, 0.784, 19.634], [2.053, 6.129, 21.814], [3.809, 3.724, 23.823], [0.404, 4.77, 19.551], [0.166, 8.341, 18.481], [0.308, 7.535, 22.298], [5.465, 7.314, 18.145], [5.628, 5.951, 19.697], [0.492, 9.948, 19.753], [0.309, 8.972, 23.825], [7.308, 6.166, 23.764], [3.846, 4.79, 20.024], [2.058, 4.873, 23.396], [7.307, 2.288, 22.298], [0.283, 7.172, 20.175], [0.323, 4.05, 16.034], [0.309, 2.287, 22.297], [5.558, 3.407, 22.003], [7.487, 9.291, 16.384], [2.352, 4.652, 17.936], [0.236, 1.993, 20.028], [5.561, 0.881, 21.816], [9.058, 4.872, 23.397], [0.306, 0.912, 23.769], [8.945, 4.292, 18.103], [9.045, 0.03, 16.644], [2.333, 10.042, 17.71], [5.342, 0.69, 15.679], [8.956, 5.073, 11.427], [5.485, 1.076, 12.024], [5.49, 2.026, 18.197], [6.989, 8.673, 13.004], [6.508, 6.094, 15.999], [0.328, 0.813, 16.182], [9.891, 5.098, 14.758], [9.792, 1.886, 13.57], [9.006, 10.233, 12.23], [2.858, 4.654, 14.924]]}, "structure_after_r2SCAN": {"cell_angstrom": [10.5, 10.5, 29.0], "elements": "O Si O O O O O O O O O O O Si Si Si O O Si Si O O O O Si Si O Si Si O Si O Si O O O O Si O Si Si O O O Si O O O O O Si O O O O O O O Si O Si O Si O O Si Si Si Si O O O O Hf O O O Hf O O O Hf O O Hf O O Hf Hf O O Hf O O O O Hf O O O O Hf Hf O Hf O Hf Hf O Hf O O O Hf O O Hf O O Hf O O O Hf Hf O Hf O O O O Hf Hf O O Hf O O O O O Hf O O Mg O Rb Rb O O Rb Rb O Mg Rb O Rb", "tags": "1001100011101111001100100000111001101100011111010110100111100001110011001211212221112211222111111221212222212112122211212211211122122112211122211111111111111", "positions_angstrom": [[3.737, 9.867, 13.003], [8.002, 7.991, 6.061], [7.133, 3.147, 7.432], [8.014, 6.444, 9.38], [1.201, 6.64, 10.792], [8.863, 3.274, 5.524], [6.727, 7.056, 5.675], [1.797, 2.548, 8.511], [9.815, 7.883, 12.122], [5.255, 4.923, 12.951], [1.997, 9.834, 15.004], [3.029, 1.208, 6.597], [0.68, 9.572, 10.635], [4.223, 0.048, 11.593], [6.565, 4.087, 13.67], [0.644, 10.021, 15.965], [7.755, 9.486, 5.4], [6.931, 1.698, 5.176], [4.837, 4.881, 11.37], [2.162, 9.624, 13.42], [6.109, 5.636, 7.807], [7.339, 0.576, 7.536], [0.147, 4.148, 9.824], [2.779, 5.827, 8.413], [5.842, 5.8, 6.22], [6.678, 1.872, 8.303], [9.803, 2.257, 7.98], [6.895, 0.259, 5.977], [4.484, 8.741, 9.359], [1.802, 8.112, 12.988], [0.712, 7.065, 12.295], [10.271, 7.116, 8.192], [10.006, 3.238, 6.662], [-0.201, 8.643, 16.054], [4.882, 3.343, 10.874], [5.298, 10.439, 5.979], [5.987, 5.66, 10.542], [6.098, 2.344, 11.261], [10.113, 4.796, 7.108], [2.876, 5.554, 6.813], [8.895, 7.682, 8.851], [6.942, 2.001, 9.912], [7.018, 3.043, 12.407], [5.024, 9.494, 10.697], [9.663, 9.294, 11.258], [6.143, 3.387, 15.021], [8.03, 8.326, 7.646], [3.431, 5.54, 11.013], [1.516, 6.285, 6.228], [2.955, 0.592, 10.747], [1.352, 0.468, 11.054], [4.183, 9.732, 8.145], [7.787, 5.147, 13.817], [0.881, 2.665, 6.012], [4.234, 6.1, 6.09], [8.861, 8.825, 9.941], [1.362, 0.354, 12.711], [3.184, 7.919, 9.802], [2.564, 6.42, 9.93], [3.01, 3.944, 6.62], [10.464, 6.344, 6.769], [6.355, 4.455, 5.405], [4.367, 0.51, 7.183], [0.421, 5.862, 13.3], [0.454, 1.651, 10.5], [6.419, 6.377, 9.17], [2.219, 2.569, 6.931], [7.271, 3.165, 5.82], [0.355, 2.737, 9.241], [5.719, 7.799, 9.013], [9.401, 7.14, 5.762], [5.075, 1.674, 8.085], [6.505, 10.282, 19.422], [8.295, 10.345, 23.002], [3.049, 2.267, 19.792], [8.398, 9.889, 17.903], [4.795, 8.882, 21.608], [8.268, 6.011, 19.259], [1.295, 1.105, 21.422], [1.296, 3.63, 21.61], [6.545, 1.139, 23.377], [6.483, 8.928, 17.89], [1.393, 7.553, 17.908], [8.257, 7.376, 17.765], [6.544, 7.763, 21.898], [3.043, 6.39, 23.369], [4.645, 10.012, 17.737], [3.11, 3.573, 18.249], [1.295, 10.347, 23.003], [3.046, 9.198, 23.429], [8.293, 1.099, 21.418], [4.755, 0.862, 19.301], [6.57, 2.282, 19.738], [6.51, 4.933, 19.522], [7.958, 1.928, 17.537], [6.506, 7.492, 19.691], [6.522, 3.451, 18.061], [3.045, 1.139, 23.373], [1.295, 8.88, 21.611], [2.936, 10.252, 19.573], [4.796, 6.356, 21.416], [1.339, 6.1, 19.312], [3.045, 2.514, 21.902], [8.295, 3.625, 21.613], [4.795, 5.099, 22.998], [6.542, 3.949, 23.428], [3.043, 7.766, 21.9], [-0.262, 3.669, 17.653], [6.544, 9.197, 23.425], [3.057, 8.785, 18.223], [1.406, 2.33, 17.778], [-0.454, 3.946, 23.428], [4.786, 4.743, 17.678], [4.796, 10.348, 23.002], [8.296, 8.876, 21.61], [-0.458, 6.387, 23.378], [8.332, 0.892, 19.298], [3.124, 7.523, 19.788], [8.298, 6.349, 21.417], [1.228, 0.954, 19.272], [1.289, 6.354, 21.419], [3.046, 3.949, 23.428], [-0.384, 4.995, 19.25], [-0.549, 8.583, 18.115], [-0.456, 7.76, 21.903], [4.711, 7.52, 17.706], [4.858, 6.161, 19.286], [-0.321, 10.174, 19.472], [-0.454, 9.196, 23.429], [6.544, 6.39, 23.369], [3.106, 4.992, 19.66], [1.294, 5.098, 23.001], [6.544, 2.512, 21.903], [-0.468, 7.413, 19.772], [-0.313, 4.085, 15.778], [-0.455, 2.511, 21.902], [4.795, 3.632, 21.607], [6.766, 9.528, 15.984], [1.561, 4.819, 17.658], [-0.517, 2.238, 19.616], [4.798, 1.106, 21.421], [8.295, 5.097, 23.002], [-0.457, 1.137, 23.373], [8.198, 4.566, 17.71], [8.269, 0.363, 16.232], [1.385, 10.114, 17.463], [4.736, 0.984, 15.328], [8.867, 4.935, 11.288], [5.365, 1.105, 12.018], [4.732, 2.234, 17.804], [7.028, 8.837, 13.197], [6.344, 6.299, 15.823], [-0.369, 0.704, 15.628], [9.556, 5.302, 14.536], [9.812, 2.166, 13.328], [8.946, 10.387, 12.107], [2.339, 6.085, 15.346]]}, "run_times": ["melt and quench of 2 cells with the learned potential PET-MAD, 64 runs (157 atoms): 2,213 to 6,063 s each on 4 vCPUs (AMD EPYC, Intel Xeon).", "r²SCAN relaxation, 122 runs (157 atoms): 121 to 1,077 s each on 16 vCPUs (AMD EPYC, Intel Xeon).", "HSE06 single point, 4 runs (157 atoms): 434 to 821 s each on 16 vCPUs (AMD EPYC, Intel Xeon)."]}